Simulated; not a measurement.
{"formula": "La6Ge2TeSe3", "space_group": "C2/m", "property": "electric field gradients and quadrupole couplings", "method": {"name": "r²SCAN+rVV10", "program": "dft", "known_error": "In our tests on 74 crystals, 83 quadrupole couplings of various elements lay typically 10% from the measured ones, and within 25% four times in five, though small ones can be far off."}, "notes": ["The gradients are for atoms at rest. Vzz is the tensor's principal value of largest size. A coupling is the size of eQVzz/h, for the isotope's tabulated quadrupole moment Q (Stone, IAEA, INDC(NDS)-0833, 2021). A site's number counts its element's sites in the structure's order.", "Spin–orbit coupling is left out, which can move the gradients at and beside Te. In our tests it moved some heavy elements' by next to nothing, and Bi's in Bi₂Se₃ by over half."], "caution": "Some of these results are doubtful; see the notes after them.", "values": {"sites": {"La1": {"Vzz_1e21_V_per_m2": 1.56, "asymmetry": 0.27, "Vzz_axis": "at 52° to its shortest bond (to Ge)", "isotope": "139La", "quadrupole_coupling_size_MHz": 7.75, "highest_NQR_line_MHz": 1.65}, "La2": {"Vzz_1e21_V_per_m2": 4.0, "asymmetry": 0.31, "Vzz_axis": "along its bonds to Se and Te", "isotope": "139La", "quadrupole_coupling_size_MHz": 19.9, "highest_NQR_line_MHz": 4.23}, "La3": {"Vzz_1e21_V_per_m2": -4.05, "asymmetry": 0.13, "Vzz_axis": "along its bonds to Ge and Se", "isotope": "139La", "quadrupole_coupling_size_MHz": 20.2, "highest_NQR_line_MHz": 4.31}, "Ge": {"Vzz_1e21_V_per_m2": -0.75, "asymmetry": 0.92, "isotope": "73Ge", "quadrupole_coupling_size_MHz": 3.57, "highest_NQR_line_MHz": 0.553}, "Te": {"Vzz_1e21_V_per_m2": -2.45, "asymmetry": 0.98}, "Se1": {"Vzz_1e21_V_per_m2": 2.09, "asymmetry": 0.82}, "Se2": {"Vzz_1e21_V_per_m2": -1.99, "asymmetry": 0.47}}}, "structure": {"cell": {"a": 19.111, "b": 4.404, "c": 8.797, "beta": 102.56}, "sites": [["La", "4i", 0.1693, 0, 0.5782], ["La", "4i", 0.1721, 0, 0.0971], ["La", "4i", 0.4951, 0, 0.7345], ["Ge", "4i", 0.334, 0, 0.668], ["Te", "2a", 0, 0, 0], ["Se", "2c", 0, 0, 0.5], ["Se", "4i", 0.3364, 0, 0.1655]], "relaxed_in": "r²SCAN+rVV10", "starting_structure": "a calculated one from the Alexandria database"}, "ground_state": {"method": "r²SCAN+rVV10", "program": "dft", "energy_above_hull_meV_per_atom": 28, "magnetic_order": "none"}, "notes_on_the_results": {"notes": ["At Ge, Te, Se1 and Se2, a coarser mesh of k-points may change the gradient by up to a quarter, or by 0.04 × 10²¹ V/m² where it is small.", "Where the asymmetry is near 1, Vzz's sign and axis say little."]}, "run_times": {"this_property": ["r²SCAN+rVV10 single point with electric field gradients, 2 runs (12 atoms): 32 s (288 k-points) and 76 s (600 k-points) on 16 vCPUs (Intel Xeon)."]}}